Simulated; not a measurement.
{"formula": "LaSnBi3", "space_group": "Pbcm", "property": "Bader charges", "method": {"name": "r²SCAN+rVV10, with Bader's analysis of the density", "program": "our DFT code", "known_error": "In our tests on over 100 crystals, our DFT code's and VASP's mean charges of an element differed by 0.01 e in the median, and by about 0.3 e at most, in perchlorates, where our DFT code's match a calculation with all the electrons."}, "notes": ["Sites are numbered by element in the order of the structure's list, and are given only where an element's atoms differ by 0.05 e or more.", "A Bader charge is not an oxidation state: in a salt it's usually smaller, and in an alloy it also counts how the atoms share the space.", "Our own script averages the atoms' charges, and gives any maximum of the density on a bond between two like atoms of a non-metal or metalloid to those atoms.", "Electrons between the atoms, as in an electride, count as an atom's unless the density has a maximum there.", "The values leave out spin–orbit coupling."], "structure": {"cell": {"a": 14.806, "b": 6.42, "c": 6.616}, "sites": [["La", "4d", 0.1756, 0.0029, 0.25], ["Sn", "4c", 0.3871, 0.25, 0], ["Bi", "4c", 0.0005, 0.25, 0], ["Bi", "4d", 0.2306, 0.5049, 0.25], ["Bi", "4d", 0.4056, 0.8063, 0.25]], "relaxed_in": "r²SCAN+rVV10", "starting_structure": "a calculated one from the Alexandria database"}, "values": {"mean_charges_e": {"La": 1.43, "Sn": 0.1, "Bi": -0.51}, "charges_of_unlike_sites_e": {"Bi1": -0.56, "Bi2": -0.81, "Bi3": -0.16}, "mean_basin_volumes_Å3": {"La": 24.2, "Sn": 28.5, "Bi": 34.8}}, "ground_state": {"method": "r²SCAN+rVV10", "program": "our DFT code", "energy_above_hull_meV_per_atom": 78, "magnetic_order": "none"}, "run_times": {"this_property": ["Our DFT code, r²SCAN+rVV10 single point with Bader charges (20 atoms, 168 k-points): 38 s on 16 vCPUs (Intel Xeon)."]}}